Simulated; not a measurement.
{"formula": "Sr4Au5Ge3", "space_group": "Cm", "property": "electric field gradients and quadrupole couplings", "method": {"name": "r²SCAN", "program": "dft", "known_error": "These runs use's own PAW data, which differ from the ground state's."}, "notes": ["The gradients are for atoms at rest. Vzz is the tensor's principal value of largest size. A coupling is the size of eQVzz/h, for the isotope's tabulated quadrupole moment Q (Stone, IAEA, INDC(NDS)-0833, 2021). A site's number counts its element's sites in the structure's order.", "Spin–orbit coupling is left out, which can move the gradients at and beside Au. In our tests it moved some heavy elements' by next to nothing, and Bi's in Bi₂Se₃ by over half."], "caution": "Some of these results are doubtful; see the notes after them.", "values": {"sites": {"Sr1": {"Vzz_1e21_V_per_m2": -1.59, "asymmetry": 0.14, "isotope": "87Sr", "quadrupole_coupling_size_MHz": 11.7, "highest_NQR_line_MHz": 1.95}, "Sr2": {"Vzz_1e21_V_per_m2": 1.77, "asymmetry": 0.15, "isotope": "87Sr", "quadrupole_coupling_size_MHz": 13.0, "highest_NQR_line_MHz": 2.17}, "Sr3": {"Vzz_1e21_V_per_m2": -0.65, "asymmetry": 0.48, "isotope": "87Sr", "quadrupole_coupling_size_MHz": 4.79, "highest_NQR_line_MHz": 0.783}, "Sr4": {"Vzz_1e21_V_per_m2": 1.81, "asymmetry": 0.44, "isotope": "87Sr", "quadrupole_coupling_size_MHz": 13.4, "highest_NQR_line_MHz": 2.2}, "Au1": {"Vzz_1e21_V_per_m2": 13.0, "asymmetry": 0.88, "Vzz_axis": "along c", "isotope": "197Au", "quadrupole_coupling_size_MHz": 172, "highest_NQR_line_MHz": 96.2}, "Au2": {"Vzz_1e21_V_per_m2": 38.4, "asymmetry": 0.02, "Vzz_axis": "at 87° to its shortest bond (to Ge)", "isotope": "197Au", "quadrupole_coupling_size_MHz": 508, "highest_NQR_line_MHz": 254}, "Au3": {"Vzz_1e21_V_per_m2": 43.9, "asymmetry": 0.26, "Vzz_axis": "at 89° to its shortest bond (to Ge)", "isotope": "197Au", "quadrupole_coupling_size_MHz": 581, "highest_NQR_line_MHz": 294}, "Au4": {"Vzz_1e21_V_per_m2": -32.6, "asymmetry": 0.87, "Vzz_axis": "towards a neighbouring Ge", "isotope": "197Au", "quadrupole_coupling_size_MHz": 431, "highest_NQR_line_MHz": 241}, "Au5": {"Vzz_1e21_V_per_m2": -35.3, "asymmetry": 0.75, "Vzz_axis": "along b", "isotope": "197Au", "quadrupole_coupling_size_MHz": 467, "highest_NQR_line_MHz": 254}, "Ge1": {"Vzz_1e21_V_per_m2": -3.4, "asymmetry": 0.34, "isotope": "73Ge", "quadrupole_coupling_size_MHz": 16.1, "highest_NQR_line_MHz": 2.66}, "Ge2": {"Vzz_1e21_V_per_m2": 5.0, "asymmetry": 0.07, "isotope": "73Ge", "quadrupole_coupling_size_MHz": 23.7, "highest_NQR_line_MHz": 3.95}, "Ge3": {"Vzz_1e21_V_per_m2": 5.94, "asymmetry": 0.17, "isotope": "73Ge", "quadrupole_coupling_size_MHz": 28.1, "highest_NQR_line_MHz": 4.68}}}, "structure": {"cell": {"a": 11.112, "b": 4.656, "c": 11.078, "beta": 92.21}, "sites": [["Sr", "2a", 0, 0, 0], ["Sr", "2a", 0.1992, 0, 0.2916], ["Sr", "2a", 0.4849, 0, 0.5059], ["Sr", "2a", 0.701, 0, 0.7837], ["Au", "2a", 0.1954, 0, 0.5867], ["Au", "2a", 0.2877, 0, 0.994], ["Au", "2a", 0.4995, 0, 0.2097], ["Au", "2a", 0.7839, 0, 0.4807], ["Au", "2a", 0.9791, 0, 0.7172], ["Ge", "2a", 0.4054, 0, 0.7901], ["Ge", "2a", 0.7201, 0, 0.0939], ["Ge", "2a", 0.8994, 0, 0.2701]], "relaxed_in": "r²SCAN", "starting_structure": "a guess, made by putting other elements into another crystal's structure, and relaxing or resizing it with learned potentials"}, "ground_state": {"method": "r²SCAN", "program": "dft", "energy_above_hull_meV_per_atom": 5, "magnetic_order": "none"}, "notes_on_the_results": {"notes": ["By Löwdin's projections in the DFT code, Au2's d orbitals hold 9.62 electrons, and dxy + dx²−y² − (dxz + dyz)/2 − dz² is −0.05, with z along the axis of Vzz; Au3's d orbitals hold 9.63 electrons, and dxy + dx²−y² − (dxz + dyz)/2 − dz² is −0.05, with z along the axis of Vzz; Au5's d orbitals hold 9.65 electrons, and dxy + dx²−y² − (dxz + dyz)/2 − dz² is +0.06, with z along the axis of Vzz. These counts move charge from anions to cations, so they compare only between sites with like neighbours, and to about 0.03 electron. A positive imbalance makes Vzz more positive, but uneven p orbitals, which aren't counted, often outweigh it.", "The gradient at Au1, Au2, Au3, Au4 and Au5 is less sure than the known error says. Those of linear gold(I) were 11 to 38% too small, and those of square-planar gold(III) up to 1.9 mm/s off, most of all where the measured one is near zero.", "At Sr1, Sr2, Sr3, Sr4, Ge1, Ge2 and Ge3, a coarser mesh of k-points may change the gradient by up to a quarter, or by 0.04 × 10²¹ V/m² where it is small.", "Where the asymmetry is near 1, Vzz's sign and axis say little."]}, "run_times": {"this_property": ["r²SCAN single point with electric field gradients (12 atoms, 648 k-points): 62 s on 16 vCPUs (Intel Xeon).", "r²SCAN single point with electric field gradients on a coarser k-mesh as a check (12 atoms, 384 k-points): 96 s on 4 vCPUs (Intel Xeon).", "r²SCAN single point (12 atoms, 384 k-points): 37 s on 16 vCPUs (AMD EPYC).", "Together these used 33 vCPU-minutes."]}}